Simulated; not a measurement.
{"film": "hydrogenated amorphous silicon carbonitride (SiCN:H) with 39% H", "gas": "CH₃OH", "bond": "Si–C", "reaction": "Si–C + CH₃OH → Si–OCH₃ + H–C", "method": "Plane-wave PAW DFT in VASP 6.6.1, at Γ, in fixed periodic cells with one molecule and no spin. The learned potential PET-MAD, with D3(BJ), proposed paths from each bond's roomiest sides, chose the bonds that DFT repeats, and chose the optimiser's steps. r²SCAN+rVV10 converged every minimum and saddle on its own forces at 400 eV, and relaxed down both sides of each saddle. Vibrations, and the energies that an outcome or a doubt quotes, are also at those settings. The other energies are single points at those structures, at 600 eV and with harder PAW datasets for most non-metals, in r²SCAN+rVV10, r²SCAN, rev-vdW-DF2 and PBE0-D3(BJ), of which the last three may prefer other structures. The top and the products were also tried as a triplet and with opposed spins, in r²SCAN+rVV10.", "cells": "The film is modelled by 5 periodic cells, with no surface, which were chosen from 12 for a low energy and a wide gap. Each was built from chosen groups, with no dangling bond, by Wooten, Winer and Weaire's bond switching on our own rough springs, at a chosen 1.9 g/cm³, so its chemistry is assumed, and a deposited film has more defects. The learned potential PET-MAD-S 1.6 then relaxed each, with or without a brief anneal, and kept whichever of 50 or more local disturbances lowered it, and r²SCAN+rVV10 relaxed it to zero stress. This record uses 3 of them, with their atoms relaxed again in VASP.", "atoms_in_a_cell": {"Si": 36, "N": 22, "C": 28, "H": 54}, "check_against_measurements": "These reactions missed our check against the literature, which is thin, and covers only H₂O and H₂ at Si–O, Ge–O, Si–Si and Si–N. With zero-point energies, r²SCAN+rVV10's lowest energies of reaction were 0.5 to 1.6 eV under four measured enthalpies, in silica, a sodium silicate and amorphous silicon, with one sign right. That mean error of 1.1 eV, or 530% of their size, misses both our first mark of 35% and the looser 0.3 eV that replaced it. Looking afterwards, we found each measured value between our lowest and typical ones, so these quickly made cells' most strained bonds are probably weaker than those that such measurements see. Only two of three measured orders were right, as H₂ came out harder to free from silicon than from its nitride. Two barriers met their mark of 25% on average, which says little: H₂'s release from silicon was 36% too high, and SiO₂'s typical barrier for H₂O matched a value that a model only extrapolates from the growth of cracks.", "known_errors": "In 14 such reactions of small molecules, all four functionals put the top too low against CCSD(T), by 0.16 to 0.23 eV on average (12 to 18%). So their agreement doesn't bound the error, and a rate may be 10³ to 10⁴ times too high at 25 °C, though tunnelling would raise the true one. Their energies of reaction were 0.03 to 0.05 eV off (4 to 8%). At 26 bonds in films, none of them a sulphide or selenide, our second DFT code agreed in r²SCAN+rVV10 to about 0.01 eV (1 to 2%). So did a 2×2×2 mesh, but for In₂O₃ and silicon's Si–Si, where it was 0.05 to 0.08 eV higher (3 to 13%). The search can miss the molecule's lowest pose near a bond, which leaves a barrier too low. The rest is by the learned potential. In a cell twice as wide, tops moved by 0.05 eV on average (3%) and products by 0.08 eV (13%), mostly down. The choice of random bonds leaves a typical value unsure by about 0.2 eV (11% of a top, and 27% of an energy of reaction), and a lowest value depends on these cells' few most strained bonds. In eight cases of silicon's compounds with no metal, a search with twice the effort moved no lowest or median top or energy of reaction by over 0.07 eV (7% of their mean size).", "definitions": "The molecule H–Y splits across one of the film's bonds M–X, to give M–Y and X–H. Here M is Si, X is C, and Y is the molecule's O. Energies over the free gas include the strain of making room in a cell of fixed volume, which a surface would spare, and which can outweigh the bonds' own energies in a dense film or for a large molecule. The molecule reacts alone, inside the film. A second molecule, a surface, a charge or a radical can lower the barrier greatly. Other reactions, as where H goes to an atom that isn't bonded to M, weren't searched, and may be easier or end lower. These products too may lie lower once they have moved further apart. The top is the path's highest saddle, and the barrier counts from the lowest minimum found before it, which is usually the intact molecule near the bond or bound to M. Its way through the film to that minimum isn't included, and may be the slower step. The potential also proposed other forms of the molecule and of the products near the path's two ends, and the ways between those and the path weren't followed. The energy of reaction is that of the products' lowest form found. Where the film relaxed lower once the gas was taken away, energies count from that. Rates are for one bond, by harmonic transition-state theory, with no tunnelling or back reaction. Only the molecule, M, X and X's own H vibrate, none more softly than 60 cm⁻¹. A prefactor goes with the barrier as given, and so holds the zero-point term. The rate at 1 bar is the rate once there times the chance that a molecule is there, in equilibrium with an ideal gas, and free energies have each gas at 1 bar. The film needn't last at these temperatures.", "search": "The cells have 216 such bonds. The potential searched 24 at random, and 24 more whose tops or products were their cell's lowest in a quicker look at the rest. At the random ones it found a saddle at 15, other bonds reacting too or instead at 4, no path at 3 and products that didn't last at 2. Those counts aren't DFT's.", "summary_eV": {"the lowest top over the free gas": {"r²SCAN+rVV10": 0.34, "r²SCAN": 0.68, "rev-vdW-DF2": 0.42, "PBE0-D3(BJ)": 0.4}, "the barrier at the bond with the lowest top": {"r²SCAN+rVV10": 0.93, "r²SCAN": 0.96, "rev-vdW-DF2": 1.0, "PBE0-D3(BJ)": 0.97}, "the lowest energy of reaction": {"r²SCAN+rVV10": -2.24, "r²SCAN": -1.93, "rev-vdW-DF2": -2.06, "PBE0-D3(BJ)": -2.13}, "a typical top over the free gas": {"r²SCAN+rVV10": 2.51, "r²SCAN": 2.91, "rev-vdW-DF2": 2.5, "PBE0-D3(BJ)": 2.58, "note": "It's over 3 bonds. The potential found a path of this reaction's own at only 15 of 24 random bonds."}, "a typical barrier": {"r²SCAN+rVV10": 3.09, "r²SCAN": 3.17, "rev-vdW-DF2": 3.05, "PBE0-D3(BJ)": 3.14, "note": "It's over 3 bonds. The potential found a path of this reaction's own at only 15 of 24 random bonds."}, "a typical energy of reaction": {"r²SCAN+rVV10": 0.67, "r²SCAN": 1.07, "rev-vdW-DF2": 0.8, "PBE0-D3(BJ)": 0.69, "note": "It's over 3 bonds. The potential found a path of this reaction's own at only 15 of 24 random bonds."}}, "methods_agree_on": {"the sign of the lowest energy of reaction": true, "the sign of a typical energy of reaction": true, "the order of the bonds' tops": true, "the order of their energies of reaction": true}, "bonds": [{"cell": 1, "atoms_M_and_X": [16, 74], "chosen_for": "a low top", "outcome": "The path has one saddle.", "over_the_free_gas_and_the_bare_film_eV": {"before the top": {"r²SCAN+rVV10": -0.59, "r²SCAN": -0.28, "rev-vdW-DF2": -0.58, "PBE0-D3(BJ)": -0.57}, "top": {"r²SCAN+rVV10": 0.34, "r²SCAN": 0.68, "rev-vdW-DF2": 0.42, "PBE0-D3(BJ)": 0.4}, "products": {"r²SCAN+rVV10": -1.11, "r²SCAN": -0.77, "rev-vdW-DF2": -0.87, "PBE0-D3(BJ)": -1.08}}, "barrier_eV": {"r²SCAN+rVV10": 0.93, "r²SCAN": 0.96, "rev-vdW-DF2": 1.0, "PBE0-D3(BJ)": 0.97}, "r²SCAN+rVV10": {"zero-point_energies_to_add_eV": {"before the top": 0.02, "top": -0.08, "products": 0.08}, "top's_imaginary_wavenumber_with_the_rest_of_the_film_held_per_cm": 871, "bare_film": {"M's_neighbours_Å": "N 1.77, N 1.80, C 1.89, C 1.92", "X's_neighbours_Å": "H 1.10, Si 1.88, Si 1.89, Si 1.92", "angles_at_X_from_M_degrees": [93, 102, 146], "distances_Å": {"M–X": 1.92}, "Bader_charges": {"M": 2.87, "X": -2.11}, "gap_at_Γ_eV": {"r²SCAN+rVV10": 3.94, "PBE0-D3(BJ)": 5.49}}, "before the top": {"distances_Å": {"M–X": 1.92, "M–Y": 3.59, "Y–H": 0.97, "X–H": 3.93}, "Bader_charges": {"M": 2.87, "X": -2.09, "Y": -1.17, "H": 0.6}, "Y's_neighbours_Å": "H 0.97, C 1.43", "gap_at_Γ_eV": {"r²SCAN+rVV10": 3.99, "PBE0-D3(BJ)": 5.57}}, "top": {"distances_Å": {"M–X": 2.23, "M–Y": 1.89, "Y–H": 1.1, "X–H": 1.48}, "Bader_charges": {"M": 2.9, "X": -1.99, "Y": -1.31, "H": 0.56}, "gap_at_Γ_eV": {"r²SCAN+rVV10": 3.96, "PBE0-D3(BJ)": 5.51}}, "products": {"distances_Å": {"M–X": 3.05, "M–Y": 1.67, "Y–H": 1.78, "X–H": 1.09}, "Bader_charges": {"M": 3.0, "X": -1.56, "Y": -1.39, "H": 0.12}, "Y's_neighbours_Å": "C 1.42, Si 1.67", "gap_at_Γ_eV": {"r²SCAN+rVV10": 3.99, "PBE0-D3(BJ)": 5.54}}, "atoms_about_M_at_the_top_Å": "Si(M) 0.00 0.00 0.00; N -0.88 -1.04 1.13; N 1.06 0.93 1.10; O(Y) 1.07 -1.49 -0.46; C -1.64 0.86 -0.66; H(H) 1.17 -0.96 -1.42; C(X) 0.91 0.38 -2.00; H -0.37 -1.87 1.43; H -2.23 -0.03 -0.86; H -0.02 0.83 -2.34; Si 0.16 2.05 2.09; C 1.35 -2.84 -0.06; Si 2.09 1.75 -1.66; H 2.86 -0.99 1.41; H 0.45 -3.30 0.35; H 2.15 -2.83 0.68; Si 1.20 -0.45 -3.67; H -1.41 0.29 -3.62; H 1.66 -3.40 -0.94; H 0.07 -1.39 -3.93; H 3.00 -1.89 -2.74; C 2.80 -1.38 -3.69", "rates": {"25 °C": {"log10_prefactor_per_s": 12.9, "log10_rate_once_there_per_s": -2.8, "log10_rate_at_1_bar_per_s": -2.8, "its_range_over_the_methods": [-6.3, -2.8], "free_energy_of_reaction_eV": -0.49}, "400 °C": {"log10_prefactor_per_s": 11.8, "log10_rate_once_there_per_s": 4.8, "log10_rate_at_1_bar_per_s": 2.2, "its_range_over_the_methods": [-0.3, 2.2], "free_energy_of_reaction_eV": 0.18}, "900 °C": {"log10_prefactor_per_s": 11.5, "log10_rate_once_there_per_s": 7.5, "log10_rate_at_1_bar_per_s": 3.4, "its_range_over_the_methods": [2.0, 3.4], "free_energy_of_reaction_eV": 1.04}}}}, {"cell": 1, "atoms_M_and_X": [27, 74], "chosen_for": "low products", "outcome": "The path has one saddle.", "over_the_free_gas_and_the_bare_film_eV": {"before the top": {"r²SCAN+rVV10": -0.59, "r²SCAN": -0.28, "rev-vdW-DF2": -0.58, "PBE0-D3(BJ)": -0.57}, "top": {"r²SCAN+rVV10": 1.14, "r²SCAN": 1.45, "rev-vdW-DF2": 1.08, "PBE0-D3(BJ)": 1.26}, "products": {"r²SCAN+rVV10": -2.24, "r²SCAN": -1.93, "rev-vdW-DF2": -2.06, "PBE0-D3(BJ)": -2.13}}, "barrier_eV": {"r²SCAN+rVV10": 1.73, "r²SCAN": 1.73, "rev-vdW-DF2": 1.66, "PBE0-D3(BJ)": 1.83}, "r²SCAN+rVV10": {"zero-point_energies_to_add_eV": {"before the top": 0.02, "top": -0.13, "products": 0.06}, "top's_imaginary_wavenumber_with_the_rest_of_the_film_held_per_cm": 682, "bare_film": {"M's_neighbours_Å": "H 1.49, N 1.77, C 1.85, C 1.89", "X's_neighbours_Å": "H 1.10, Si 1.88, Si 1.89, Si 1.92", "angles_at_X_from_M_degrees": [90, 110, 146], "distances_Å": {"M–X": 1.89}, "Bader_charges": {"M": 2.83, "X": -2.11}, "gap_at_Γ_eV": {"r²SCAN+rVV10": 3.94, "PBE0-D3(BJ)": 5.49}}, "before the top": {"distances_Å": {"M–X": 1.88, "M–Y": 4.41, "Y–H": 0.97, "X–H": 4.05}, "Bader_charges": {"M": 2.84, "X": -2.11, "Y": -1.18, "H": 0.6}, "Y's_neighbours_Å": "H 0.97, C 1.43", "gap_at_Γ_eV": {"r²SCAN+rVV10": 4.0, "PBE0-D3(BJ)": 5.58}}, "top": {"distances_Å": {"M–X": 2.14, "M–Y": 2.02, "Y–H": 1.32, "X–H": 1.27}, "Bader_charges": {"M": 2.83, "X": -1.91, "Y": -1.28, "H": 0.42}, "gap_at_Γ_eV": {"r²SCAN+rVV10": 4.05, "PBE0-D3(BJ)": 5.63}}, "products": {"distances_Å": {"M–X": 3.78, "M–Y": 1.66, "Y–H": 3.69, "X–H": 1.1}, "Bader_charges": {"M": 2.95, "X": -1.42, "Y": -1.38, "H": 0.01}, "Y's_neighbours_Å": "C 1.43, Si 1.66", "gap_at_Γ_eV": {"r²SCAN+rVV10": 4.0, "PBE0-D3(BJ)": 5.57}}, "atoms_about_M_at_the_top_Å": "Si(M) 0.00 0.00 0.00; H -1.25 -0.63 -0.51; N 0.02 1.27 -1.29; C 1.72 -0.60 -0.28; O(Y) -0.19 -1.30 1.53; H(H) -0.08 -0.09 2.04; C(X) -0.33 1.13 1.79; H -1.26 1.33 1.24; H 1.63 -1.18 -1.21; H -0.85 1.35 -1.80; H 2.06 -1.32 0.47; H -2.59 1.33 -0.05; C 0.33 -2.60 1.65; H 0.02 -3.22 0.79; Si 0.82 2.63 1.90; H 1.43 -2.63 1.70; H -2.71 -2.04 1.40; Si -1.28 1.27 3.49; H -0.05 -3.08 2.56; C 2.17 1.98 3.16; C -2.91 1.98 2.88; H -2.15 -3.00 2.76", "rates": {"25 °C": {"log10_prefactor_per_s": 14.0, "log10_rate_once_there_per_s": -15.2, "log10_rate_at_1_bar_per_s": -15.2, "its_range_over_the_methods": [-18.4, -14.1], "free_energy_of_reaction_eV": -1.65}, "400 °C": {"log10_prefactor_per_s": 12.5, "log10_rate_once_there_per_s": -0.4, "log10_rate_at_1_bar_per_s": -3.2, "its_range_over_the_methods": [-5.6, -2.8], "free_energy_of_reaction_eV": -0.97}, "900 °C": {"log10_prefactor_per_s": 12.1, "log10_rate_once_there_per_s": 4.7, "log10_rate_at_1_bar_per_s": 0.4, "its_range_over_the_methods": [-0.9, 0.7], "free_energy_of_reaction_eV": -0.12}}}}, {"cell": 1, "atoms_M_and_X": [28, 81], "chosen_for": "being typical", "outcome": "The path has one saddle. The barrier counts from another minimum of the molecule's, which lies 0.07 eV under the path's start. That minimum was found close by in another search, which may not be among these runs.", "over_the_free_gas_and_the_bare_film_eV": {"before the top": {"r²SCAN+rVV10": -0.6, "r²SCAN": -0.3, "rev-vdW-DF2": -0.57, "PBE0-D3(BJ)": -0.58}, "top": {"r²SCAN+rVV10": 2.35, "r²SCAN": 2.75, "rev-vdW-DF2": 2.37, "PBE0-D3(BJ)": 2.39}, "products": {"r²SCAN+rVV10": 0.15, "r²SCAN": 0.56, "rev-vdW-DF2": 0.34, "PBE0-D3(BJ)": 0.15}}, "barrier_eV": {"r²SCAN+rVV10": 2.95, "r²SCAN": 3.05, "rev-vdW-DF2": 2.94, "PBE0-D3(BJ)": 2.97}, "r²SCAN+rVV10": {"zero-point_energies_to_add_eV": {"before the top": 0.02, "top": -0.07, "products": 0.12}, "top's_imaginary_wavenumber_with_the_rest_of_the_film_held_per_cm": 1118, "bare_film": {"M's_neighbours_Å": "N 1.79, C 1.85, C 1.85, C 1.87", "X's_neighbours_Å": "H 1.09, H 1.10, Si 1.87, Si 1.88", "angles_at_X_from_M_degrees": [105, 113, 117], "distances_Å": {"M–X": 1.87}, "Bader_charges": {"M": 2.86, "X": -1.46}, "gap_at_Γ_eV": {"r²SCAN+rVV10": 3.94, "PBE0-D3(BJ)": 5.49}}, "before the top": {"distances_Å": {"M–X": 1.88, "M–Y": 4.89, "Y–H": 0.97, "X–H": 4.2}, "Bader_charges": {"M": 2.86, "X": -1.47, "Y": -1.19, "H": 0.61}, "Y's_neighbours_Å": "H 0.97, C 1.43", "gap_at_Γ_eV": {"r²SCAN+rVV10": 3.93, "PBE0-D3(BJ)": 5.52}}, "top": {"distances_Å": {"M–X": 2.21, "M–Y": 1.91, "Y–H": 1.19, "X–H": 1.36}, "Bader_charges": {"M": 2.82, "X": -1.36, "Y": -1.3, "H": 0.51}, "gap_at_Γ_eV": {"r²SCAN+rVV10": 3.9, "PBE0-D3(BJ)": 5.46}}, "products": {"distances_Å": {"M–X": 3.38, "M–Y": 1.65, "Y–H": 2.45, "X–H": 1.08}, "Bader_charges": {"M": 2.96, "X": -0.71, "Y": -1.4, "H": 0.08}, "Y's_neighbours_Å": "C 1.41, Si 1.65", "gap_at_Γ_eV": {"r²SCAN+rVV10": 4.17, "PBE0-D3(BJ)": 5.71}}, "atoms_about_M_at_the_top_Å": "Si(M) 0.00 0.00 0.00; N 0.13 1.58 0.87; C 0.32 -1.20 1.41; O(Y) 1.47 0.68 -1.01; C -1.93 -0.26 -0.17; H(H) 1.11 -0.26 -1.66; C(X) 0.22 -1.27 -1.79; H -0.21 -2.10 1.09; H 0.13 -2.19 -1.20; H 1.99 -1.52 -0.13; Si -1.46 2.13 1.27; Si -0.50 -0.32 2.82; Si 1.47 1.56 1.99; H 1.10 -1.50 -2.43; C 2.12 1.96 -1.15; H 1.49 2.72 -0.69; H -0.07 2.77 -1.78; Si -1.19 -0.96 -2.96; H 3.07 1.96 -0.65; H 2.27 2.17 -2.21; H 0.96 1.29 -3.50; N 3.12 -1.90 -2.61; H 4.26 0.99 -1.26; N -0.78 -1.42 -4.55", "rates": {"25 °C": {"log10_prefactor_per_s": 12.0, "log10_rate_once_there_per_s": -37.8, "log10_rate_at_1_bar_per_s": -37.8, "its_range_over_the_methods": [-42.1, -37.6], "free_energy_of_reaction_eV": 0.83}, "400 °C": {"log10_prefactor_per_s": 10.8, "log10_rate_once_there_per_s": -11.2, "log10_rate_at_1_bar_per_s": -13.8, "its_range_over_the_methods": [-16.7, -13.8], "free_energy_of_reaction_eV": 1.54}, "900 °C": {"log10_prefactor_per_s": 10.5, "log10_rate_once_there_per_s": -2.2, "log10_rate_at_1_bar_per_s": -6.2, "its_range_over_the_methods": [-7.9, -6.2], "free_energy_of_reaction_eV": 2.44}}}}, {"cell": 2, "atoms_M_and_X": [8, 81], "chosen_for": "being typical", "outcome": "The path has one saddle.", "over_the_free_gas_and_the_bare_film_eV": {"before the top": {"r²SCAN+rVV10": -0.62, "r²SCAN": -0.27, "rev-vdW-DF2": -0.57, "PBE0-D3(BJ)": -0.58}, "top": {"r²SCAN+rVV10": 2.55, "r²SCAN": 2.96, "rev-vdW-DF2": 2.51, "PBE0-D3(BJ)": 2.66}, "products": {"r²SCAN+rVV10": 0.25, "r²SCAN": 0.65, "rev-vdW-DF2": 0.4, "PBE0-D3(BJ)": 0.29}}, "barrier_eV": {"r²SCAN+rVV10": 3.17, "r²SCAN": 3.23, "rev-vdW-DF2": 3.07, "PBE0-D3(BJ)": 3.23}, "r²SCAN+rVV10": {"zero-point_energies_to_add_eV": {"before the top": 0.04, "top": -0.07, "products": 0.13}, "top's_imaginary_wavenumber_with_the_rest_of_the_film_held_per_cm": 1164, "bare_film": {"M's_neighbours_Å": "N 1.72, N 1.78, N 1.79, C 1.89", "X's_neighbours_Å": "H 1.10, H 1.10, Si 1.89, Si 1.91", "angles_at_X_from_M_degrees": [107, 110, 115], "distances_Å": {"M–X": 1.89}, "Bader_charges": {"M": 3.0, "X": -1.45}, "gap_at_Γ_eV": {"r²SCAN+rVV10": 3.89, "PBE0-D3(BJ)": 5.46}}, "before the top": {"distances_Å": {"M–X": 1.89, "M–Y": 5.51, "Y–H": 0.98, "X–H": 6.02}, "Bader_charges": {"M": 3.0, "X": -1.45, "Y": -1.19, "H": 0.61}, "Y's_neighbours_Å": "H 0.98, C 1.42", "gap_at_Γ_eV": {"r²SCAN+rVV10": 3.94, "PBE0-D3(BJ)": 5.52}}, "top": {"distances_Å": {"M–X": 2.31, "M–Y": 1.9, "Y–H": 1.21, "X–H": 1.34}, "Bader_charges": {"M": 2.99, "X": -1.25, "Y": -1.3, "H": 0.46}, "gap_at_Γ_eV": {"r²SCAN+rVV10": 3.85, "PBE0-D3(BJ)": 5.43}}, "products": {"distances_Å": {"M–X": 3.47, "M–Y": 1.64, "Y–H": 2.35, "X–H": 1.09}, "Bader_charges": {"M": 3.12, "X": -0.64, "Y": -1.4, "H": 0.02}, "Y's_neighbours_Å": "C 1.42, Si 1.64", "gap_at_Γ_eV": {"r²SCAN+rVV10": 3.87, "PBE0-D3(BJ)": 5.43}}, "atoms_about_M_at_the_top_Å": "Si(M) 0.00 0.00 0.00; N -1.58 0.41 0.53; N -0.03 -0.15 -1.77; N 0.29 -1.74 0.66; O(Y) 0.50 1.82 -0.23; H(H) 1.06 1.47 0.79; C(X) 1.90 0.52 1.21; H 1.76 -0.22 1.99; H -1.13 2.32 -1.36; C -0.39 2.81 -0.73; Si 1.50 -0.55 -2.52; Si 1.79 -2.40 -0.04; H 2.27 1.42 1.74; Si 3.27 0.18 -0.04; H -0.89 3.33 0.07; H 0.19 3.53 -1.33; H 1.12 1.19 3.80; H 3.53 2.62 -0.28; H 1.32 3.92 1.79", "rates": {"25 °C": {"log10_prefactor_per_s": 13.2, "log10_rate_once_there_per_s": -40.4, "log10_rate_at_1_bar_per_s": -40.4, "its_range_over_the_methods": [-45.7, -38.9], "free_energy_of_reaction_eV": 0.95}, "400 °C": {"log10_prefactor_per_s": 12.0, "log10_rate_once_there_per_s": -11.7, "log10_rate_at_1_bar_per_s": -15.3, "its_range_over_the_methods": [-18.4, -15.0], "free_energy_of_reaction_eV": 1.68}, "900 °C": {"log10_prefactor_per_s": 11.7, "log10_rate_once_there_per_s": -1.9, "log10_rate_at_1_bar_per_s": -7.0, "its_range_over_the_methods": [-8.8, -6.8], "free_energy_of_reaction_eV": 2.61}}}}, {"cell": 2, "atoms_M_and_X": [27, 72], "chosen_for": "being typical", "outcome": "The path has one saddle.", "over_the_free_gas_and_the_bare_film_eV": {"before the top": {"r²SCAN+rVV10": -0.54, "r²SCAN": -0.21, "rev-vdW-DF2": -0.51, "PBE0-D3(BJ)": -0.53}, "top": {"r²SCAN+rVV10": 2.62, "r²SCAN": 3.03, "rev-vdW-DF2": 2.63, "PBE0-D3(BJ)": 2.7}, "products": {"r²SCAN+rVV10": 1.59, "r²SCAN": 2.0, "rev-vdW-DF2": 1.65, "PBE0-D3(BJ)": 1.63}}, "barrier_eV": {"r²SCAN+rVV10": 3.16, "r²SCAN": 3.24, "rev-vdW-DF2": 3.14, "PBE0-D3(BJ)": 3.23}, "r²SCAN+rVV10": {"zero-point_energies_to_add_eV": {"before the top": 0.04, "top": -0.04, "products": 0.07}, "top's_imaginary_wavenumber_with_the_rest_of_the_film_held_per_cm": 463, "bare_film": {"M's_neighbours_Å": "N 1.75, C 1.88, C 1.90, C 1.96", "X's_neighbours_Å": "H 1.10, Si 1.86, Si 1.90, Si 1.91", "angles_at_X_from_M_degrees": [104, 110, 121], "distances_Å": {"M–X": 1.9}, "Bader_charges": {"M": 2.82, "X": -2.09}, "gap_at_Γ_eV": {"r²SCAN+rVV10": 3.89, "PBE0-D3(BJ)": 5.46}}, "before the top": {"distances_Å": {"M–X": 1.89, "M–Y": 4.85, "Y–H": 0.97, "X–H": 3.72}, "Bader_charges": {"M": 2.82, "X": -2.12, "Y": -1.17, "H": 0.6}, "Y's_neighbours_Å": "H 0.97, C 1.43", "gap_at_Γ_eV": {"r²SCAN+rVV10": 3.95, "PBE0-D3(BJ)": 5.51}}, "top": {"distances_Å": {"M–X": 2.26, "M–Y": 1.84, "Y–H": 1.46, "X–H": 1.21}, "Bader_charges": {"M": 2.87, "X": -1.78, "Y": -1.31, "H": 0.27}, "gap_at_Γ_eV": {"r²SCAN+rVV10": 3.73, "PBE0-D3(BJ)": 5.27}}, "products": {"distances_Å": {"M–X": 2.7, "M–Y": 1.69, "Y–H": 2.55, "X–H": 1.11}, "Bader_charges": {"M": 2.88, "X": -1.34, "Y": -1.37, "H": -0.12}, "Y's_neighbours_Å": "C 1.41, Si 1.69", "gap_at_Γ_eV": {"r²SCAN+rVV10": 3.55, "PBE0-D3(BJ)": 5.06}}, "atoms_about_M_at_the_top_Å": "Si(M) 0.00 0.00 0.00; H(H) -1.29 -1.00 -0.68; N 1.81 0.08 -0.15; O(Y) -1.83 0.09 0.12; C 0.14 -0.67 1.76; C -0.11 1.65 -1.10; C(X) -0.58 -1.79 -1.26; H 1.11 -1.17 1.83; H 0.83 1.65 -1.67; H -0.61 -1.39 2.10; C -2.60 -0.54 1.13; C 1.08 2.14 1.69; Si 2.47 1.47 0.67; H -1.37 -2.49 -0.89; Si 0.08 2.98 0.23; Si 0.30 0.81 2.87; H -2.19 -0.34 2.12; H -2.65 -1.63 0.98; Si -1.21 -1.20 -2.95; H -2.85 0.01 -1.87; Si 0.77 -3.13 -1.51; H -3.60 -0.14 1.06; C 2.09 -2.12 -2.33; N 0.16 -0.40 -3.76; N -2.78 -0.60 -2.69; H -4.31 -0.99 -0.44; N -1.54 -2.53 -3.94", "rates": {"25 °C": {"log10_prefactor_per_s": 12.3, "log10_rate_once_there_per_s": -41.2, "log10_rate_at_1_bar_per_s": -41.3, "its_range_over_the_methods": [-47.5, -41.1], "free_energy_of_reaction_eV": 2.22}, "400 °C": {"log10_prefactor_per_s": 11.3, "log10_rate_once_there_per_s": -12.4, "log10_rate_at_1_bar_per_s": -16.2, "its_range_over_the_methods": [-19.3, -16.2], "free_energy_of_reaction_eV": 2.94}, "900 °C": {"log10_prefactor_per_s": 11.0, "log10_rate_once_there_per_s": -2.6, "log10_rate_at_1_bar_per_s": -7.7, "its_range_over_the_methods": [-9.5, -7.7], "free_energy_of_reaction_eV": 3.86}}}}, {"cell": 3, "atoms_M_and_X": [7, 67], "chosen_for": "a low top", "outcome": "The path has one saddle. The barrier counts from another minimum of the molecule's, which lies 0.36 eV under the path's start. The products' lowest form is 0.07 eV under the path's own end.", "over_the_free_gas_and_the_bare_film_eV": {"before the top": {"r²SCAN+rVV10": -0.29, "r²SCAN": 0.1, "rev-vdW-DF2": -0.17, "PBE0-D3(BJ)": -0.26}, "top": {"r²SCAN+rVV10": 0.66, "r²SCAN": 1.07, "rev-vdW-DF2": 0.86, "PBE0-D3(BJ)": 0.68}, "products": {"r²SCAN+rVV10": -1.43, "r²SCAN": -1.06, "rev-vdW-DF2": -1.08, "PBE0-D3(BJ)": -1.39}}, "barrier_eV": {"r²SCAN+rVV10": 0.95, "r²SCAN": 0.97, "rev-vdW-DF2": 1.03, "PBE0-D3(BJ)": 0.94}, "r²SCAN+rVV10": {"zero-point_energies_to_add_eV": {"before the top": 0.07, "top": 0.04, "products": 0.1}, "top's_imaginary_wavenumber_with_the_rest_of_the_film_held_per_cm": 121, "bare_film": {"M's_neighbours_Å": "N 1.75, C 1.87, C 1.91, C 1.96", "X's_neighbours_Å": "H 1.10, Si 1.90, Si 1.96, Si 1.97", "angles_at_X_from_M_degrees": [102, 111, 121], "distances_Å": {"M–X": 1.96}, "Bader_charges": {"M": 2.8, "X": -2.02}, "gap_at_Γ_eV": {"r²SCAN+rVV10": 4.08, "PBE0-D3(BJ)": 5.67}}, "before the top": {"distances_Å": {"M–X": 1.96, "M–Y": 3.39, "Y–H": 0.97, "X–H": 3.83}, "Bader_charges": {"M": 2.8, "X": -2.05, "Y": -1.18, "H": 0.6}, "Y's_neighbours_Å": "H 0.97, C 1.43", "gap_at_Γ_eV": {"r²SCAN+rVV10": 4.09, "PBE0-D3(BJ)": 5.67}}, "top": {"distances_Å": {"M–X": 2.58, "M–Y": 1.86, "Y–H": 1.0, "X–H": 1.82}, "Bader_charges": {"M": 2.84, "X": -1.88, "Y": -1.34, "H": 0.65}, "gap_at_Γ_eV": {"r²SCAN+rVV10": 4.06, "PBE0-D3(BJ)": 5.55}}, "products": {"distances_Å": {"M–X": 3.6, "M–Y": 1.64, "Y–H": 1.9, "X–H": 1.09}, "Bader_charges": {"M": 2.99, "X": -1.45, "Y": -1.42, "H": 0.11}, "Y's_neighbours_Å": "C 1.41, Si 1.64", "gap_at_Γ_eV": {"r²SCAN+rVV10": 4.11, "PBE0-D3(BJ)": 5.7}}, "atoms_about_M_at_the_top_Å": "Si(M) 0.00 0.00 0.00; N -1.47 -0.67 0.67; O(Y) 1.69 -0.75 0.16; C -0.16 -0.81 -1.69; C 0.09 1.87 -0.38; H(H) 1.93 -0.40 1.07; H -0.22 -1.90 -1.55; H 0.68 -0.61 -2.37; C(X) 0.87 0.20 2.42; C 2.71 -0.62 -0.88; H 2.66 0.37 -1.34; H -0.13 -2.36 1.99; H 1.97 0.02 2.54; H 2.53 -1.39 -1.61; Si 0.05 -1.32 3.05; H 3.17 1.16 0.79; H 3.67 -0.78 -0.39; Si 0.70 1.80 3.38; C 3.17 2.22 0.54; H 2.74 -3.40 -0.67; N -0.87 1.88 4.04; H 4.75 -0.14 1.36", "rates": {"25 °C": {"log10_prefactor_per_s": 12.3, "log10_rate_once_there_per_s": -3.9, "log10_rate_at_1_bar_per_s": -8.6, "its_range_over_the_methods": [-15.4, -8.6], "free_energy_of_reaction_eV": -0.79}, "400 °C": {"log10_prefactor_per_s": 11.9, "log10_rate_once_there_per_s": 4.8, "log10_rate_at_1_bar_per_s": -1.9, "its_range_over_the_methods": [-4.9, -1.9], "free_energy_of_reaction_eV": -0.08}, "900 °C": {"log10_prefactor_per_s": 11.8, "log10_rate_once_there_per_s": 7.7, "log10_rate_at_1_bar_per_s": 0.6, "its_range_over_the_methods": [-1.1, 0.6], "free_energy_of_reaction_eV": 0.81}}}}], "run_times": ["r²SCAN+rVV10 relaxation of the film alone, in VASP, 3 runs (140 atoms): 214 to 271 s each on 16 vCPUs (AMD EPYC, Intel Xeon).", "a search for the reaction's paths with the learned potential PET-MAD and D3(BJ), 3 runs (146 atoms): 7,310 to 9,899 s each on 8 vCPUs (AMD EPYC, Intel Xeon).", "r²SCAN+rVV10 search for the saddle and its two sides, in VASP, with the learned potential PET-MAD choosing the steps, 6 runs (146 atoms): 1,336 to 2,970 s each on 16 vCPUs (AMD EPYC, Intel Xeon).", "r²SCAN+rVV10 relaxation of the products, in VASP, with the learned potential PET-MAD choosing the steps, 6 runs (146 atoms): 117 to 344 s each on 16 vCPUs (AMD EPYC, Intel Xeon).", "single points in r²SCAN+rVV10, then rev-vdW-DF2, then r²SCAN, then PBE0-D3(BJ), in VASP, 22 runs (6 to 146 atoms): 226 to 1,406 s each on 16 vCPUs (AMD EPYC, Intel Xeon).", "r²SCAN+rVV10 vibrations of the reacting atoms, by finite differences, in VASP, 24 runs (140 to 146 atoms): 665 to 3,580 s each on 16 vCPUs (AMD EPYC, Intel Xeon).", "r²SCAN+rVV10 single points with no spin, opposed spins and as a triplet, in VASP, 12 runs (146 atoms): 375 to 824 s each on 16 vCPUs (AMD EPYC, Intel Xeon).", "r²SCAN+rVV10 relaxation of the film once the gas is taken out, in VASP, with the learned potential PET-MAD choosing the steps, 6 runs (140 atoms): 192 to 294 s each on 16 vCPUs (AMD EPYC, Intel Xeon).", "r²SCAN+rVV10 relaxation and vibrations of the free gas, in VASP (6 atoms): 964 s on 16 vCPUs (AMD EPYC)."]}